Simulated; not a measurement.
{"formula": "LiGaO2", "space_group": "Pna2_1", "property": "relaxed structure and ground state", "method": {"name": "PBEsol", "program": "VASP 6.6.1", "in_general": "The crystal is relaxed with density functional theory in VASP, a plane-wave PAW code, using PBEsol, a GGA functional, with spin. DFT starts from a learned potential's guess (PET-MAD or PET-OMat) where that lies near the starting structure, and from the starting structure too where the guess goes far. A few collinear magnetic orders are tried wherever a moment survives, and the relaxation keeps the starting symmetry unless such an order lowers it. All this is at 0 K, for perfectly ordered crystals, without zero-point energy, spin–orbit coupling, a Hubbard U or long-range dispersion forces. VASP gives the energies, forces and stresses, and our own optimiser moves the atoms and the cell, with the stress corrected for the finite cutoff."}, "values": {"volume_Å3_per_atom": 10.81, "density_g_per_cm3": 4.17, "formation_energy_eV_per_atom": -2.068, "band_gap_eV": 3.24, "least_direct_gap_eV": 3.24, "magnetic_order": "none"}, "structure": {"cell": {"a": 5.403, "b": 6.373, "c": 5.021}, "sites": [["Li", "4a", 0.0821, 0.1243, 0], ["Ga", "4a", 0.0822, 0.6261, -0.0041], ["O", "4a", 0.0703, 0.614, 0.6252], ["O", "4a", 0.0908, 0.1367, 0.6062]], "relaxed_in": "PBEsol", "starting_structure": "a measured one from the Crystallography Open Database", "before_relaxation": {"space_group": "Pna2_1", "cell": {"a": 5.395, "b": 6.367, "c": 5.005}, "sites": [["Li", "4a", 0.082, 0.128, 0], ["Ga", "4a", 0.0823, 0.6263, 0.01], ["O", "4a", 0.0682, 0.6117, 0.6405], ["O", "4a", 0.0931, 0.1376, 0.6163]]}}, "measured": ["Measured at an unlisted temperature: a = 5.395 Å, b = 6.367 Å and c = 5.005 Å (Inorganic Materials (USSR) 37, 281, 2001; COD 1526802). The relaxed volume is 0.6% larger. In the measured cell, the relaxed fractional coordinates put every atom within 0.06 Å of its measured place."], "notes_on_the_results": {"notes": ["Relaxed LiGaO₂: space group Pna2_1, 16 atoms in the primitive cell, 10.81 Å³ per atom, 4.17 g/cm³", "Neighbours: Li has 4 O (1 at 1.96 and 3 at 1.98 Å) [LiO₄ tetrahedron, angles 107 to 115°]. Ga has 4 O (1 at 1.85 and 3 at 1.86 Å) [GaO₄ tetrahedron]. O1 has 2 Ga at 1.86 Å and 2 Li at 1.96 and 1.98 Å. O2 has 2 Ga at 1.85 and 1.86 Å and 2 Li at 1.98 Å. The shortest Li–Ga distance is 3.08 Å, Li–Li 3.10 Å and Ga–Ga 3.11 Å.", "Formation energy: −2.068 eV per atom, from bcc Li (space group Im-3m), α-Ga (space group Cmce) and O₂ molecules.", "Magnetism: no moments survive from a start with parallel spins.", "Band gap (PBEsol): 3.24 eV, direct, at Γ."]}, "run_times": {"this_calculation": ["VASP, PBEsol single point, 2 runs (16 atoms): 22 s (120 k-points) and 30 s (36 k-points, spin-polarised, light settings) on 32 vCPUs.", "The learned potential PET-OMat, finite-difference Hessian to precondition DFT's relaxation (16 atoms): 9 s on 4 vCPUs (AMD EPYC).", "VASP, PBEsol relaxation (16 atoms, 36 k-points, 3 steps): 30 s on 32 vCPUs (AMD EPYC).", "VASP, PBEsol single point with band energies (16 atoms, 54 k-points, bands at 97 k-points): 62 s on 32 vCPUs (AMD EPYC).", "Together these used 77 vCPU-minutes."]}}